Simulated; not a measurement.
{"formula": "MgIn2Sn3", "space_group": "Cmmm", "property": "plasma frequency and Fermi velocity", "method": {"name": "r²SCAN", "program": "The DFT code and BoltzTraP2 26.3.1", "known_error": "In our tests on 28 metals, its plasma frequencies missed the measured ones by 13% in the median and were mostly too high, most of all in the magnets Fe and FeSn, at 1.7 and 2.6 times the measured."}, "notes": ["BoltzTraP2 interpolated the bands from 1519 irreducible k-points. The sums over the Fermi surface are at 300 K, without spin–orbit coupling. The plasma frequency is Drude's, unscreened. All electrons are taken to have one mean free path λ, which isn't calculated. Correlations that make electrons heavier are left out.", "The remaining notes are on the crystal's structure and ground state.", "r²SCAN puts grey tin, the reference for Sn, about 0.1 eV per atom too far below white tin, the metal (against the real difference in Mehl et al., arXiv:2010.07168). So a metal's formation energy can be about 0.1 eV too high for each Sn atom, as our fit to measured intermetallics also finds, with a wide scatter. That changes its energy above the hull only where elemental Sn is a competing phase."], "caution": "The crystal's structure or ground state is in some doubt; see the notes after the results.", "structure": {"cell": {"a": 4.271, "b": 17.29, "c": 4.317}, "sites": [["Mg", "2a", 0, 0, 0], ["In", "4i", 0, 0.3207, 0], ["Sn", "2c", 0.5, 0, 0.5], ["Sn", "4j", 0, 0.1374, 0.5]], "relaxed_in": "r²SCAN", "starting_structure": "a calculated one from the Alexandria database"}, "values": {"plasma_frequency_eV": 7.25, "rms_fermi_velocity_1e5_m_per_s": 11.0, "resistivity_times_mean_free_path_1e-16_ohm_m2": 10.8, "lowest_plasma_frequency_eV": 5.9, "highest_plasma_frequency_eV": 8.29, "resistivity_times_mean_free_path_along_best_axis_1e-16_ohm_m2": 8.69, "resistivity_times_mean_free_path_along_worst_axis_1e-16_ohm_m2": 15.0}, "ground_state": {"method": "r²SCAN", "program": "dft", "energy_above_hull_meV_per_atom": 122, "magnetic_order": "none"}, "notes_on_the_results": {"notes": ["The plasma frequency is 8.29 eV along a, 7.36 along c and 5.90 along b, with a root mean square of 7.25. On their own k-mesh, these sums have 0.44 states per eV and atom at the Fermi level.", "The resistivity times λ is 8.69 × 10⁻¹⁶ Ω m² along a, 10.3 along c and 15.0 along b, with a harmonic mean of 10.8.", "The remaining notes are on the crystal's structure and ground state.", "The crystal's relaxation moved far from the starting structure."]}, "run_times": {"this_property": ["r²SCAN single point with band energies (6 atoms, 270 k-points, bands at 112 k-points): 14 s on 4 vCPUs (AMD EPYC).", "r²SCAN single point with band energies, 6 runs (6 atoms, 270 k-points): from 7 s (bands at 224 k-points) to 20 s (bands at 1,519 k-points) on 16 vCPUs (AMD EPYC), summing to 69 s.", "BoltzTraP2, band interpolation and Boltzmann transport, 4 runs (6 atoms, 7 bands): from 13 s (112 irreducible k-points) to 22 s (1,519 irreducible k-points) on 4 vCPUs (Intel Xeon), summing to 64 s.", "Together these used 24 vCPU-minutes."]}}